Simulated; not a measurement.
{"formula": "NiCl2·4H2O", "space_group": "P2_1/c", "property": "effective masses", "method": {"name": "r²SCAN+U+rVV10 without spin–orbit coupling or phonons, as the bare bands' conductivity masses, averaged over each edge's carriers at 300 K", "program": "The DFT code and BoltzTraP2 26.3.1"}, "notes": ["A carrier's mass is the harmonic mean over directions.", "The distance to the next band is the least at one k-point, among the states within 0.1 eV of the edge.", "The moments are held in their order, which a real crystal may have lost at 300 K. Another order, even of nearly the same energy, can halve or double a heavy mass.", "Values are capped at 50 mₑ. A heavier mass is only rough, and the interpolation's noise can make it far too light.", "These masses can depend strongly on the U, and with the same U two codes differed by a quarter in one of our tests. Real carriers in such a crystal may hop as small polarons, which are left out.", "Coordinates of k are in the reciprocal axes of the conventional cell.", "The remaining notes are on the crystal's structure and ground state.", "In our tests on oxides of divalent Mn or Ni, the gap in r²SCAN with a U was mostly too narrow, by up to 1.8 eV.", "r²SCAN+U+rVV10 can choose the wrong magnetic order, or give one to a crystal that really has none."], "caution": "Some of these results are doubtful; see the notes after them.", "values": {"electron_mass_mₑ": "over 50", "electron_masses_by_direction_mₑ": {"along b": "over 50", "at 7° from a": "over 50", "at 7° from the normal to the ab plane": "over 50"}, "electron_density_of_states_mass_mₑ": 28, "effective_density_of_conduction_states_at_300_K_per_cm3": 3.7e+21, "conduction_bottom_at": "zone-boundary point k = (0, 0.5, 0.5)", "distance_to_the_next_conduction_band_of_its_spin_eV": 0.0, "hole_mass_mₑ": 36, "hole_masses_by_direction_mₑ": {"along b": 22, "at 19° from the normal to the ab plane": 35, "at 19° from a": "over 50"}, "hole_density_of_states_mass_mₑ": 17, "effective_density_of_valence_states_at_300_K_per_cm3": 1.8e+21, "valence_top_at": "zone-boundary point k = (0.5, 0, −0.5)", "distance_to_the_next_valence_band_of_its_spin_eV": 0.0}, "structure": {"cell": {"a": 5.888, "b": 9.086, "c": 11.396, "beta": 110.08}, "sites": [["Ni", "4e", 0.249, 0.1683, 0.2397], ["O", "4e", 0.0301, 0.6176, 0.1939], ["O", "4e", 0.1688, 0.5233, 0.6395], ["O", "4e", 0.4834, 0.0354, 0.3712], ["O", "4e", 0.4878, 0.7274, 0.3331], ["H", "4e", 0.0056, 0.1576, 0.3907], ["H", "4e", -0.0064, 0.0613, 0.9011], ["H", "4e", 0.0382, 0.5111, 0.1811], ["H", "4e", 0.2821, 0.5715, 0.6065], ["H", "4e", 0.3254, 0.688, 0.288], ["H", "4e", 0.3759, 0.5668, 0.0598], ["H", "4e", 0.4721, 0.1947, 0.0799], ["H", "4e", 0.5037, 0.0696, 0.6447], ["Cl", "4e", 0.0285, 0.6929, 0.9287], ["Cl", "4e", 0.3528, 0.1339, 0.8863]], "relaxed_in": "r²SCAN+U+rVV10 (U = 2.4 eV on Ni)", "starting_structure": "a calculated one from the Materials Project"}, "ground_state": {"method": "r²SCAN+U+rVV10", "program": "dft", "energy_above_hull_meV_per_atom": 0, "magnetic_order": "antiferromagnetic"}, "notes_on_the_results": {"notes": ["The conduction band comes within 0.02 eV of its bottom at the zone-boundary point k = (0.5, 0, −0.5) too.", "Electrons, whose edge lies at the zone-boundary point k = (0, 0.5, 0.5): 95 mₑ along b, 180 at 7° from a and 600 at 7° from the normal to the ab plane, with a harmonic mean of 170. Their band comes within 0.02 eV of that edge at the zone-boundary point k = (0.5, 0, −0.5), where the gap counts as direct. Their density-of-states mass, with all bands and valleys, is 27.9 mₑ. Two bands of one spin meet at the edge, to within 5 meV.", "Holes, whose edge lies at the zone-boundary point k = (0.5, 0, −0.5): 22.4 mₑ along b, 34.9 at 19° from the normal to the ab plane and 93 at 19° from a, with a harmonic mean of 35.7. Their density-of-states mass, with all bands and valleys, is 17.3 mₑ. At the edge's own wavevector, the next band of its spin lies 0.04 eV lower. Among the states within 0.1 eV of the edge, that vertical distance falls to zero."], "on_the_method": {"known_error": "We have no test on magnets or on crystals of molecules or on bands as narrow as its electrons' and holes', whose masses depend strongly on the functional and the U, and whose real carriers often hop as small polarons."}}, "run_times": {"this_property": ["r²SCAN+U+rVV10 single point with band energies, 4 runs (60 atoms, 72 k-points, spin-polarised): from 99 s (bands at 38 k-points) to 6.6 min (bands at 320 k-points) on 16 vCPUs (AMD EPYC), summing to 17 min.", "BoltzTraP2, band interpolation and Boltzmann transport (60 atoms, 32 bands, 68 irreducible k-points): 6 s on 4 vCPUs (AMD EPYC).", "Together these used 4.4 vCPU-hours."]}}